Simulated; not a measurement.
{"formula": "Ag6Mo10O33", "space_group": "P-1", "property": "the electronic and static permittivities, Born charges and optical vibrations at Γ", "method": {"name": "the dielectric response, starting from the crystal as relaxed in RPBE", "program": "our DFT code", "run_in": "RPBE", "as_run": ["Our DFT code calculated the response to a field and the vibrations at Γ by perturbation theory in RPBE, for the relaxed crystal."], "by_quantity": ["birefringence: RPBE, of the electrons alone, at long wavelengths; in size", "refractive index: RPBE, of the electrons alone, at long wavelengths"], "in_general": "Perturbation theory gives the electronic permittivity and, except in most magnets, the Born charges. Where it can't take the ground state's functional, another stands in. Harmonic vibrations give the ions' part. Against measurements, r²SCAN's electronic permittivity was typically 5% off (HSE06's 2%), at worst 31% high or 66% low, and the top frequency 3%. Across 120 crystals, r²SCAN's static permittivity was typically 4% off below 20, and 21% above. Our DFT code gives the electrons' response and force constants. A repeat uses VASP. Our own scripts take slopes where runs give only forces or Berry phases, impose symmetry and sum rules, find the modes, and apply Gonze and Lee's formulas."}, "notes": ["Our DFT code calculated the response to a field and the vibrations at Γ by perturbation theory in RPBE, for the relaxed crystal."], "caution": "Some of these results are doubtful; see the notes after them.", "structure": {"cell": {"a": 7.74, "b": 9.376, "c": 14.081, "alpha": 81.82, "beta": 88.51, "gamma": 84.71}, "sites": [["Ag", "2i", 0.253, 0.5261, 0.3751], ["Ag", "2i", 0.1956, -0.0074, 0.2896], ["Ag", "2i", 0.2597, 0.6229, 0.832], ["Mo", "2i", 0.0121, 0.7932, 0.5142], ["Mo", "2i", 0.143, 0.2607, 0.9617], ["Mo", "2i", 0.2507, -0.0219, 0.6519], ["Mo", "2i", 0.2218, 0.9067, 1.0496], ["Mo", "2i", 0.4885, 0.2021, 0.5026], ["O", "1a", 0, 0, 0], ["O", "2i", -0.0147, 0.0395, 0.3979], ["O", "2i", 0.002, 0.649, 0.6029], ["O", "2i", 0.2079, 0.1114, 0.722], ["O", "2i", 0.055, 0.7569, 0.1044], ["O", "2i", 0.0766, 0.3076, 0.0717], ["O", "2i", 0.085, 0.7153, 0.4121], ["O", "2i", 0.2209, 0.154, 0.5159], ["O", "2i", 0.2827, 0.819, 0.7334], ["O", "2i", 0.2517, 0.4017, 0.899], ["O", "2i", 0.275, 0.8373, 0.5248], ["O", "2i", 0.3114, 0.9117, 0.1624], ["O", "2i", 0.2968, 0.0939, 0.9845], ["O", "2i", 0.494, 0.315, 0.5876], ["O", "2i", 0.4194, 0.3187, 0.3989], ["O", "2i", 0.4781, 0.0068, 0.5985], ["O", "2i", 0.3446, 0.7914, 0.9861]], "relaxed_in": "RPBE", "starting_structure": "a calculated one from the Materials Project"}, "values": {"electronic_permittivity": 3.33, "static_permittivity": null, "refractive_index": 1.825, "birefringence": 0.178, "lowest_optical_vibration_at_Γ_in_cm⁻¹": -118, "highest_vibration_at_Γ_without_the_longitudinal_shift_in_cm⁻¹": 957, "highest_vibration_at_Γ_with_the_longitudinal_shift_in_cm⁻¹": 962}, "notes_on_the_results": {"notes": ["Electronic permittivity ε∞, with the ions held: principal values of 2.95, 3.44 and 3.60, with a mean of 3.33. Well below the gap and above the vibrations, the mean gives a refractive index of 1.825, and the birefringence is 0.178.", "Born charges in e, as means over directions, with their range over an element's sites: Ag +1.14 to +1.20, Mo +3.61 to +4.80, O −2.53 to −0.96.", "The static permittivity is too unsure to count as a result. A vibration at Γ is imaginary, at 118i cm⁻¹, so in RPBE the crystal would distort, unless zero-point motion or heat holds it. The ions' response holds only at a minimum. Moving the atoms along the vibration at 118i cm⁻¹ would lower the space group to P1. From the electrons and the real vibrations alone, the static permittivity would be principal values of 6.36, 9.67 and 12.8, with a mean of 9.62.", "Optical vibrations at Γ, without the longitudinal shift, run from 118i to 957 cm⁻¹, and number 144. The lowest one's kinetic energy is 68% O and 30% Mo, and the highest one's 87% O and 13% Mo. With the field that a long polar wave brings, the highest frequency in any direction is 962 cm⁻¹.", "By site, the lowest vibration's kinetic energy is 51% O1, 16% Mo2 and 15% Mo4."], "on_the_method": {"caveats": ["The static permittivity is too unsure to count as a result. A vibration at Γ is imaginary, at 118i cm⁻¹, so in RPBE the crystal would distort, unless zero-point motion or heat holds it."]}}, "run_times": {"this_calculation": ["Our DFT code, RPBE DFPT Γ-point phonons, permittivity and Born charges with their ground state (49 atoms, 18 k-points, 18-point k-mesh for the density and further k-points of its own for the field's response): 7.3 min on 16 vCPUs (Intel Xeon)."]}}